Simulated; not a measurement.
{"kind": "the pinning of a ferroelectric domain wall by a point defect", "material": "HfO₂", "phase": "the polar orthorhombic phase (Pca2₁), with its long axis a, its polar and spacer layers of oxygen stacked along b, and its polar axis c. Its non-polar parent is taken as the cubic fluorite", "condition": "on its own relaxed lattice", "wall": "180° wall on (010), with the tetragonal pattern reversed and the polar layers in register, which is locally Pbca", "domains": "B is A under the operation (a,b,−c) about a cation's site of the cubic fluorite. The tetragonal pattern is the oxygen columns' alternating shift along a.", "route": "As the wall moves, each oxygen stays within its own tetrahedron of cations. A layer at the wall can shear into the monoclinic phase, which may be lower, and isn't counted as a form of this wall.", "defect": "a vacancy of O, neutral", "site": "at (0.25, 0.25, 0.25) of the non-polar parent's cell. The oxygen's site has 4 cation neighbours in A and 4 in B", "method": "Plane-wave PAW DFT at 0 K, with no applied field and no zero-point energy, in our DFT code, whose builds are named with the runs below. The main method is r²SCAN+rVV10, on whose forces the structures were relaxed. The periodic cell has 168 sites and two walls, and is 35 Å long. Its vectors are held at the clean cell's, midway through a step. The defect repeats every 7.3 Å along the wall, one to 53 Å², and every energy is for that area. One wall was put at 4 places, 5.0 Å apart. At each, the defect began on its own site, wherever the switching had carried that, and its diffusion wasn't searched. Deep in a domain the defect lies 10.0 Å or more from either wall. Each time DFT relaxed it, the learned potential PET-MAD then relaxed 11 shaken copies, and DFT tried the lowest other forms that it found, and those from the wall's other places, if any. PET-MAD also relaxed up to 20 starts each time with one nearby oxygen moved by about 1 Å. DFT tried up to three low forms from those, and any like forms from the other places, short of a hop, which lowered none of the structures. A wall's stated distance leaves out any slide or lean of under a fifth of a step. At its lowest place, the host's moves and any empty site count from a clean cell whose wall lies only about there, which can shift them by 0.1 Å or more. A climbing elastic band joins each place to the next. It began on the clean wall's path, and on another too where PET-MAD found a lower one from other orders of the moving rows. The values in r²SCAN, PBEsol, LDA and HSE06 are single points on the main method's structures, stretched to each one's own lattice, which tend to agree better than separate relaxations would. VASP 6.6.1 repeated the main method's points, with its own PAW potentials at 600 eV. Our DFT code's energies are on a shifted 2×2×1 k-mesh, at a cutoff of 540 eV (510 in HSE06). Its search for lower electronic states was on for each of those points. They began as closed shells, and all of the main method's were also tested with spin.", "numerical_checks": "For 55 cases in AlN, GaN and ZnO, a cell of 1.5 or 2 times the area, with longer columns, changed 54 bindings by 0.012 eV on average (7% of their mean size, and 0.15 eV at most, though some under 0.04 eV rose by half or more), and one by 0.22 eV, or 46% (GaN's N vacancy with a charge of +3, which took another form in the wider cell). But the barrier through the defect, less the clean wall's, fell in 46 of the 47 that have one, on average by about 100% of its mean size, and in nine enough to change its sign. For three defects in PbTiO₃, at 2.25 times the area, those two changes were 27% and 87%. For six at HfO₂'s Pbca wall, at twice the area, they were 7% and 104%, and for a charged vacancy the second changed sign. At another of HfO₂'s (010) walls three bindings fell by 8 to 38%, most for a charged vacancy that had held the wall partway through a step. So barriers, and such bindings, hold only for the cell that is named. Other walls of fluorites, and the niobates, hadn't been compared so. In 16 cases VASP's bindings on the same structures differed by 4% on average. Three times as many shaken copies changed none of 15 defects in AlN, HfO₂ and PbTiO₃ by over 1 meV, but shakes can miss a lower form altogether. Only fluorites can have had such starts, and the method says if they did. ", "series": ["The 180° wall on (010), with the tetragonal pattern reversed and the polar layers in register, which is locally Pbca, moving so that each oxygen stays within its own tetrahedron of cations, in HfO₂, on its own relaxed lattice, with a defect at (0.25, 0.25, 0.25) of the non-polar parent's cell, in a supercell of 168 sites, changing the defect", "The 180° wall on (010), with the tetragonal pattern reversed and the polar layers in register, which is locally Pbca, moving so that each oxygen stays within its own tetrahedron of cations, with a vacancy of O, neutral, at (0.25, 0.25, 0.25) of the non-polar parent's cell, in a supercell of 168 sites, changing the crystal"], "lab_check": "No measured wall energy, barrier or binding energy was found for HfO₂ or ZrO₂, so these values are unchecked. Of the first twelve 180° walls calculated in Hf₀.₅Zr₀.₅O₂, the main method's lowest is the one that is locally Pbca, which is the one that has been imaged (PMC8814215). That is a weak test, since earlier calculations agree. A preprint's line scans find more La at two of HfO₂'s walls than in the domains (arXiv:2603.15041), and our mark, set beforehand, was that La paired with a vacancy binds by over 0.05 eV at more than half of the walls. It does so at four of the six that were calculated, one of them by only 0.07 eV, and the other two give no binding, since the vacancy hops. That too is weak, as it tests only a sign, and our rule for telling a hop was settled after those runs.", "frame": "The wall lies in the xy plane, with the domain A above it and B below, and a step moves it upwards, so that B grows. From the non-polar parent, A's cations are shifted against its anions towards +x, and B's towards −x, and at a 90° wall both towards +z as well. A row is a line of atoms along x.", "meanings": "The binding energy is how far the lowest of the wall's places lies below the defect deep in the domain that it prefers. It's about zero or negative for a defect that repels the wall. It's counted from the named site, and another may be far lower even in a domain. The highest climb is the largest rise from any place to a later one as the wall passes, where steps beyond those calculated are taken to have the clean barrier.", "binding_energy_eV": {"r²SCAN+rVV10": 0.006, "r²SCAN": 0.006, "PBEsol": 0.012, "LDA": 0.013, "HSE06": 0.007, "r²SCAN+rVV10 in VASP": 0.006}, "energy_deep_in_B_less_that_deep_in_A_eV": {"r²SCAN+rVV10": 0.0, "r²SCAN": 0.0, "PBEsol": 0.0, "LDA": 0.0, "HSE06": 0.001, "r²SCAN+rVV10 in VASP": 0.0}, "clean_wall's_barrier_eV": {"r²SCAN+rVV10": 2.124, "r²SCAN": 2.063, "PBEsol": 1.937, "LDA": 1.975, "HSE06": 1.934, "r²SCAN+rVV10 in VASP": 2.13}, "barrier_of_the_step_through_the_defect_upwards_and_downwards_eV": {"r²SCAN+rVV10": [2.116, 2.117], "r²SCAN": [2.07, 2.07], "PBEsol": [1.949, 1.939], "LDA": [1.979, 1.968], "HSE06": [1.943, 1.942], "r²SCAN+rVV10 in VASP": [2.124, 2.125]}, "highest_climb_to_pass_the_defect_upwards_and_downwards_eV": {"r²SCAN+rVV10": [2.144, 2.138], "r²SCAN": [2.08, 2.074], "PBEsol": [1.966, 1.971], "LDA": [2.014, 2.02], "HSE06": [1.959, 1.953], "r²SCAN+rVV10 in VASP": [2.151, 2.145]}, "agreement": "Every method puts the defect's binding energy to the wall within 0.02 of zero. Every method puts the barrier of the step through the defect, as the mean of its two directions, less the clean wall's within 0.02 of zero. The methods agree on the sign of the highest climb to pass the defect, in the harder direction, less the clean wall's barrier, and span 62% of the largest value.", "as_the_wall_passes": {"states": ["defect deep in A", "wall 5.0 Å below the defect", "top of band 1", "wall 0.0 Å above the defect", "top of band 2", "wall 5.0 Å above the defect", "top of band 3", "wall 10.0 Å above the defect", "defect deep in B"], "energies_eV": {"r²SCAN+rVV10": [0.0, -0.006, 2.138, 0.0, 2.117, 0.0, 2.089, 0.001, 0.0], "r²SCAN": [0.0, -0.006, 2.073, -0.001, 2.069, 0.0, 2.018, 0.001, 0.0], "PBEsol": [0.0, -0.007, 1.959, -0.012, 1.937, -0.002, 1.898, 0.0, 0.0], "LDA": [0.0, -0.007, 2.007, -0.013, 1.966, -0.002, 1.953, 0.0, 0.0], "HSE06": [0.0, -0.007, 1.952, -0.001, 1.942, 0.0, 1.9, 0.001, 0.001], "r²SCAN+rVV10 in VASP": [0.0, -0.006, 2.145, 0.001, 2.125, 0.0, 2.088, 0.001, 0.0]}}, "in_r²SCAN+rVV10": {"clean_wall_energy_mJ_per_m2": -39, "single_domain": {"lattice_Å": {"a": 5.231, "b": 5.018, "c": 5.043}, "change_of_polarisation_as_the_wall_passes_by_Berry_phases_µC_per_cm2": 108.0}, "deep_in_A": {"a vacancy of O": {"distances_of_the_nearest_counter_ions_from_the_empty_site_Å": [2.07, 2.12, 2.21, 2.26]}, "furthest_move_of_a_host_atom": "O, by 0.07 Å"}, "deep_in_B": {"a vacancy of O": {"distances_of_the_nearest_counter_ions_from_the_empty_site_Å": [2.07, 2.11, 2.21, 2.27]}, "furthest_move_of_a_host_atom": "O, by 0.07 Å"}, "at_the_lowest_of_the_wall's_places": {"a vacancy of O": {"distances_of_the_nearest_counter_ions_from_the_empty_site_Å": [2.07, 2.12, 2.2, 2.25]}, "furthest_move_of_a_host_atom": "O, by 0.07 Å"}}, "from_the_last_filled_level_to_the_first_empty_one_on_the_k-mesh_deep_in_A_deep_in_B_and_at_the_lowest_place_eV": {"r²SCAN+rVV10": [2.11, 2.11, 2.12], "HSE06": [2.76, 2.76, 2.77], "with_the_walls_and_no_defect": {"r²SCAN+rVV10": 5.1, "HSE06": 6.25}}, "structure_in_r²SCAN+rVV10": {"about": "The atoms within 3.9 Å of the defect at the lowest of the wall's places, in Å from it.", "atoms": ["Hf 1.236 -1.373 0.929", "Hf -1.221 -1.076 -1.360", "Hf 1.243 1.192 -1.373", "Hf -1.279 1.584 0.968", "O -2.455 0.140 0.004", "O 2.461 0.155 0.021", "O -0.608 0.702 -2.300", "O 0.000 2.575 -0.389", "O 0.003 -2.610 -0.422", "O -0.607 -1.883 1.896", "O -0.556 0.688 2.627", "O 1.946 -0.565 -2.344", "O 1.935 -0.545 2.660", "O 1.957 2.084 1.945", "O 2.517 -2.455 -0.423", "O -2.523 -2.474 -0.419", "O -0.582 -1.904 -3.112", "O 2.520 2.757 -0.419", "O -2.526 2.776 -0.423", "O -0.571 3.330 1.942"]}, "run_times": ["r²SCAN+rVV10 relaxation of the unit cell in our DFT code, with starts or steps proposed by the learned potential PET-MAD, and its Berry phases (12 atoms): 73 s on 8 vCPUs (AMD EPYC).", "r²SCAN+rVV10 relaxations and elastic bands of a clean wall in our DFT code, with starts or steps proposed by the learned potential PET-MAD and a rough term for long-range fields (84 atoms): 2,185 s on 16 vCPUs (AMD EPYC).", "r²SCAN+rVV10 single points in our DFT code, with a search for lower electronic states, 3 runs (84 to 168 atoms): 265 to 7,356 s each on 16 vCPUs (AMD EPYC, Intel Xeon).", "r²SCAN+rVV10 relaxations and elastic bands of the clean wall in the defect's cell, in our DFT code, with starts or steps proposed by the learned potential PET-MAD (168 atoms): 2,914 s on 16 vCPUs (AMD EPYC).", "r²SCAN+rVV10 relaxations of the defect with the wall at one place, in our DFT code, with starts or steps proposed by the learned potential PET-MAD, 6 runs (167 atoms): 317 to 701 s each on 16 vCPUs (AMD EPYC, AMD EPYC 9755, Intel Xeon).", "r²SCAN+rVV10 relaxations in our DFT code, where the defect's forms at the wall's places differed, from each other's: 10 s on 16 vCPUs (AMD EPYC).", "a search by the learned potential PET-MAD for forms of the defect with one anion moved far, and r²SCAN+rVV10 relaxations in our DFT code of any low ones, 6 runs (167 atoms): 289 to 950 s each on 16 vCPUs (AMD EPYC, AMD EPYC 9755, Intel Xeon).", "r²SCAN+rVV10 elastic bands of one step of the wall, in our DFT code, with starts or steps proposed by the learned potential PET-MAD, 3 runs (167 atoms): 1,920 to 4,462 s each on 16 vCPUs (AMD EPYC, Intel Xeon).", "r²SCAN relaxation of the unit cell in our DFT code, with starts or steps proposed by the learned potential PET-MAD, and its Berry phases (12 atoms): 61 s on 8 vCPUs (AMD EPYC).", "r²SCAN single points in our DFT code, with a search for lower electronic states, 2 runs (167 to 168 atoms): 803 to 1,714 s each on 16 vCPUs (Intel Xeon).", "PBEsol relaxation of the unit cell in our DFT code, with starts or steps proposed by the learned potential PET-MAD, and its Berry phases (12 atoms): 63 s on 8 vCPUs (AMD EPYC).", "PBEsol single points in our DFT code, with a search for lower electronic states, 2 runs (167 to 168 atoms): 190 to 976 s each on 16 vCPUs (Intel Xeon).", "LDA relaxation of the unit cell in our DFT code, with starts or steps proposed by the learned potential PET-MAD, and its Berry phases (12 atoms): 55 s on 8 vCPUs (AMD EPYC).", "LDA single points in our DFT code, with a search for lower electronic states, 2 runs (167 to 168 atoms): 209 to 511 s each on 16 vCPUs (AMD EPYC, Intel Xeon).", "HSE06 relaxation of the unit cell in our DFT code, with starts or steps proposed by the learned potential PET-MAD (12 atoms): 63 s on 8 vCPUs (AMD EPYC).", "HSE06 single points in our DFT code, with a search for lower electronic states (168 atoms): 111 s on one H100.", "HSE06 single points in our DFT code, with a search for lower electronic states (167 atoms): 9,104 s on 16 vCPUs (AMD EPYC)."]}